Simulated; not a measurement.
{"material": "amorphous HfSiO₄ on monolayer WSe₂", "family": "amorphous insulators on monolayer channels", "design": {"channel": "WSe2", "host": "Hf", "guest": "Si", "share": 0.5, "nitrogen": 0}, "what": "one periodic stack of amorphous HfSiO₄ and monolayer WSe₂, with two interfaces", "formula": "Hf21W12H8O88Se24Si21", "method": "A stack is periodic, with one perfect trigonal prismatic sheet of 12 formula units between the two faces of a film of the insulator. The film was melted and quenched alone by the learned potential PET-MAD, with every mass set to 25 u, and four hydrogens on each face, which extra anions balance (two H₂O in an oxide). Restraints kept it within 21 Å, the anions apart, and each hydrogen on an anion near its face. That potential, with D3's dispersion, laid the sheet on the film and set the stack's height. Then r²SCAN+rVV10 relaxed its atoms for up to about eight steps at Γ, and r²SCAN at one other k-point lined up the sheet and the film's middle by the potentials at their atoms. The insulator's edges are medians over 6 cells of the glass alone, which PET-MAD quenched and r²SCAN relaxed. They are from PBE0 with 1/ε∞ of exact exchange, in one snapshot of PET-MAD's zero-point and 300 K vibrations. The sheet is cut from the 2H crystal, as r²SCAN+rVV10 relaxes that. Its edges are the free sheet's in HSE06, each moved as spin–orbit coupling moves r²SCAN's. The code is our DFT code, but for the crystal, the spin–orbit shifts and the glass's ε∞, which are VASP's.", "check_against_measurements": {"summary": "This method failed its check, against 20 barriers for holes by photoemission on MoS₂ and WS₂ of one or more layers. A change of insulator was 1.31 eV off (root mean square), where 0.5 was allowed and predicting no change gives 1.28. The values were 1.0 eV off, and the worst, one each of TiO₂ and ZnO, 2.5 eV. Three changes of channel on silica were 0.95 eV off, against 0.57. Six conduction edges by internal photoemission were from 0.4 eV too low to 1.4 eV too high. These figures are from before hydrogen was tethered to the anions in the melt. The channel's gap, which the barrier for electrons subtracts, is unchecked, as are the density, the permittivity and the bonds.", "properties": {}}, "caveats": ["The barriers rest on the dipoles of the film's faces, which the potential and the assumed amount of hydrogen set, and the standard errors leave that out. The potential feels no long-range field, and nothing keeps a film unpolarised. So a stack's barriers are for the film's middle, between faces whose own can differ by 2 eV. An insulator that is grown on a sheet may meet it quite differently, and its screening of the sheet's gap isn't included.", "A stack has a gap if r²SCAN gives it over 0.3 eV at its one k-point. The others are averaged in, and the mean is unsound if they are the majority.", "By our own rule, a cell is partly crystallised if its cations' strongest Bragg peak is over half a perfect crystal's. Glassy ones have 0.15 to 0.4 of it, and some lie between.", "The hybrid's gaps of these glasses can miss those of real films by about 2 eV either way. Silica's is 9.9 eV against a measured 8.9 (Afanas'ev and Stesmans, 2000).", "The quick quench leaves defects in some films, such as molecules of water, or silicon with under four anions."], "against_photoemission": "This very pair wasn't compared. In the check's SiO₂ on multilayer WSe₂, the insulator's conduction edge over the channel's valence edge is 0.41 eV below one group's measured value. This design may miss by another amount.", "this_stack": {"electron_barrier_ev": 1.285, "hole_barrier_ev": 4.513, "r2scan_gap_at_one_k_point_ev": 1.888}, "mean_of_all_stacks": {"electron_barrier_ev": 1.395, "hole_barrier_ev": 4.403, "percent_with_a_gap": 100.0}, "partly_crystallised": false, "strongest_bragg_peak_of_the_cations": 0.189, "closest_pair_across_without_hydrogen": {"atoms": "Se–O", "angstrom": 3.09}, "hydrogens_on_no_anion": 0, "oxygens_with_two_or_more_hydrogens": 1, "silicons_with_under_four_anions": 0, "quench_ps": 13.8, "structure_from_learned_potential": {"lattice_angstrom": [[11.424, 0.0, 0.0], [-5.712, 9.894, 0.0], [0.0, 0.0, 25.203]], "sites_fractional": [["W", 0.1698, 0.6785, 0.0701], ["Se", 0.8368, 0.3459, 0.0052], ["Se", 0.8372, 0.3461, 0.1366], ["W", 0.3363, 0.0117, 0.0705], ["Se", 0.0029, 0.6786, 0.0043], ["Se", 0.0037, 0.6792, 0.1361], ["W", 0.1691, 0.1788, 0.0706], ["Se", 0.8369, 0.846, 0.0044], ["Se", 0.8353, 0.8446, 0.1364], ["W", 0.3365, 0.5114, 0.0699], ["Se", 0.002, 0.1778, 0.005], ["Se", 0.0028, 0.1786, 0.1368], ["W", 0.5029, 0.8455, 0.0702], ["Se", 0.1691, 0.511, 0.0042], ["Se", 0.1711, 0.5124, 0.1359], ["W", 0.5033, 0.3456, 0.0701], ["Se", 0.1687, 0.0111, 0.0053], ["Se", 0.1684, 0.0117, 0.1361], ["W", 0.6704, 0.6786, 0.0699], ["Se", 0.3356, 0.3438, 0.0042], ["Se", 0.3367, 0.3457, 0.1361], ["W", 0.836, 0.0118, 0.0707], ["Se", 0.5035, 0.679, 0.004], ["Se", 0.5037, 0.6784, 0.1352], ["W", 0.6704, 0.1789, 0.0708], ["Se", 0.3363, 0.8457, 0.0041], ["Se", 0.3361, 0.8449, 0.1361], ["W", 0.8366, 0.5127, 0.0706], ["Se", 0.5039, 0.1782, 0.0048], ["Se", 0.5034, 0.1794, 0.1359], ["W", 0.0018, 0.8445, 0.0705], ["Se", 0.6704, 0.5118, 0.0042], ["Se", 0.6694, 0.5124, 0.1362], ["W", 0.0034, 0.3452, 0.0706], ["Se", 0.6701, 0.0127, 0.0048], ["Se", 0.6691, 0.0113, 0.1366], ["O", 0.696, 0.9409, 0.5565], ["Hf", 0.5174, 0.718, 0.2996], ["Hf", 0.5982, 0.3887, 0.5821], ["O", 0.3161, 0.1617, 0.3434], ["O", 0.3779, 0.6823, 0.2492], ["Si", 0.8887, 0.1596, 0.4077], ["O", 0.5371, 0.1662, 0.7796], ["O", 0.6208, 0.3767, 0.7167], ["O", 0.8905, 0.0662, 0.4543], ["O", 0.7241, 0.7739, 0.4931], ["Si", 0.7413, 0.6448, 0.4801], ["O", 0.5714, 0.7557, 0.8076], ["O", 0.3893, 0.9069, 0.391], ["O", 0.5453, 0.7687, 0.6295], ["O", 0.2747, 0.1975, 0.725], ["O", 0.0908, 0.3755, 0.2868], ["O", 0.2028, 0.4112, 0.5353], ["O", 0.7737, 0.2116, 0.6874], ["Si", 0.6966, 0.7364, 0.7872], ["O", 0.9292, 0.4257, 0.3414], ["O", 0.9575, 0.1308, 0.5745], ["O", 0.7054, 0.7604, 0.7217], ["Si", 0.6731, 0.4511, 0.3915], ["O", 0.5242, 0.3632, 0.2673], ["Si", 0.5863, 0.5069, 0.2969], ["O", 0.0772, 0.7702, 0.5653], ["Hf", 0.1103, 0.3058, 0.5984], ["O", 0.3402, 0.096, 0.4402], ["O", 0.7449, 0.0917, 0.3768], ["Hf", 0.4488, 0.0454, 0.5672], ["O", 0.6376, 0.5538, 0.4292], ["Si", 0.9561, 0.4871, 0.7868], ["Hf", 0.2622, 0.7031, 0.3952], ["O", 0.1103, 0.3245, 0.6798], ["O", 0.2249, 0.3714, 0.7822], ["O", 0.824, 0.2398, 0.8914], ["Hf", 0.2598, 0.5029, 0.7218], ["O", 0.1723, 0.1416, 0.8208], ["O", 0.4299, 0.5059, 0.7124], ["O", 0.2742, 0.9863, 0.8112], ["O", 0.6327, 0.9132, 0.2995], ["Si", 0.1059, 0.9254, 0.5722], ["O", 0.4504, 0.9105, 0.8115], ["O", 0.6927, 0.3831, 0.8717], ["O", 0.2764, 0.6139, 0.6521], ["O", 0.0545, 0.5719, 0.4247], ["Hf", 0.4372, 0.5382, 0.4179], ["O", 0.8924, 0.6918, 0.4647], ["O", 0.3943, 0.9937, 0.7153], ["Hf", 0.0404, 0.6685, 0.4926], ["O", 0.6692, 0.5467, 0.5298], ["O", 0.0793, 0.1403, 0.2716], ["Hf", 0.1587, 0.6615, 0.6107], ["O", 0.326, 0.1231, 0.9011], ["Hf", 0.9386, 0.2275, 0.7249], ["O", 0.2707, 0.5519, 0.4435], ["O", 0.6582, 0.5754, 0.7858], ["Hf", 0.6123, 0.3776, 0.8002], ["O", 0.9714, 0.4933, 0.8517], ["O", 0.4479, 0.6153, 0.5115], ["O", 0.8092, 0.9966, 0.8983], ["O", 0.6082, 0.1356, 0.3019], ["O", 0.3285, 0.8488, 0.6099], ["Si", 0.8758, 0.3947, 0.5769], ["O", 0.5679, 0.0391, 0.6308], ["Si", 0.9701, 0.7031, 0.7111], ["O", 0.4339, 0.9664, 0.497], ["O", 0.4351, 0.6938, 0.3748], ["O", 0.0741, 0.967, 0.6311], ["Si", 0.0058, 0.2133, 0.3002], ["Si", 0.3491, 0.9583, 0.4446], ["O", 0.3644, 0.7092, 0.7439], ["O", 0.343, 0.0462, 0.2432], ["O", 0.9232, 0.1175, 0.7836], ["Hf", 0.4605, 0.1771, 0.2933], ["Hf", 0.2683, 0.1329, 0.6528], ["Si", 0.3752, 0.2221, 0.4014], ["O", 0.4733, 0.2101, 0.6387], ["O", 0.9171, 0.4907, 0.5253], ["O", 0.6217, 0.6401, 0.2632], ["Hf", 0.8788, 0.8728, 0.6732], ["O", 0.0349, 0.953, 0.5235], ["Si", 0.5008, 0.826, 0.7756], ["Si", 0.0552, 0.4935, 0.2996], ["O", 0.712, 0.5211, 0.3339], ["Si", 0.4072, 0.0094, 0.781], ["O", 0.7887, 0.4374, 0.4204], ["O", 0.5362, 0.2319, 0.5372], ["Si", 0.9236, 0.4317, 0.4053], ["O", 0.0774, 0.691, 0.6738], ["O", 0.423, 0.3204, 0.8115], ["O", 0.809, 0.8157, 0.5986], ["O", 0.3488, 0.3389, 0.4251], ["O", 0.5406, 0.3022, 0.3869], ["O", 0.1786, 0.6277, 0.3267], ["Si", 0.2117, 0.0431, 0.8558], ["Si", 0.7049, 0.0726, 0.3138], ["Hf", 0.9451, 0.0193, 0.8469], ["O", 0.2125, 0.6443, 0.5293], ["O", 0.0429, 0.2339, 0.8808], ["Hf", 0.6176, 0.5521, 0.6975], ["O", 0.4819, 0.5176, 0.3407], ["Hf", 0.7627, 0.079, 0.6144], ["O", 0.0169, 0.5457, 0.2463], ["O", 0.2005, 0.8174, 0.4506], ["O", 0.9497, 0.6148, 0.7644], ["Si", 0.2829, 0.558, 0.5096], ["O", 0.8752, 0.0511, 0.6738], ["O", 0.8281, 0.6519, 0.6785], ["Hf", 0.8714, 0.9722, 0.5203], ["Hf", 0.5838, 0.1785, 0.6971], ["O", 0.0218, 0.4424, 0.6064], ["Hf", 0.4363, 0.8247, 0.6685], ["O", 0.9187, 0.3033, 0.4331], ["O", 0.8001, 0.3506, 0.7911], ["O", 0.5698, 0.5367, 0.6195], ["O", 0.0663, 0.9498, 0.8806], ["O", 0.0429, 0.4407, 0.7513], ["O", 0.2686, 0.0333, 0.5751], ["O", 0.5838, 0.9236, 0.7263], ["O", 0.0064, 0.1918, 0.3641], ["O", 0.0061, 0.8562, 0.724], ["Si", 0.2781, 0.2656, 0.7822], ["O", 0.8492, 0.152, 0.281], ["Hf", 0.6155, 0.7101, 0.5716], ["O", 0.2567, 0.2646, 0.6118], ["O", 0.8318, 0.8342, 0.8164], ["Si", 0.8183, 0.3559, 0.862], ["O", 0.7676, 0.4191, 0.6108], ["O", 0.8005, 0.2339, 0.5688], ["H", 0.2683, 0.0268, 0.22], ["H", 0.9541, 0.4771, 0.2223], ["H", 0.1459, 0.1351, 0.2938], ["H", 0.3011, 0.6943, 0.2539], ["H", 0.9633, 0.2498, 0.8866], ["H", 0.7886, 0.0698, 0.9001], ["H", 0.1032, 0.2998, 0.8553], ["H", 0.4105, 0.1979, 0.8897]]}, "structure_after_r2scan": {"lattice_angstrom": [[11.424, 0.0, 0.0], [-5.712, 9.894, 0.0], [0.0, 0.0, 25.203]], "sites_fractional": [["W", 0.1761, 0.6929, 0.0748], ["Se", 0.8421, 0.3597, 0.01], ["Se", 0.8434, 0.3602, 0.142], ["W", 0.3436, 0.0264, 0.0765], ["Se", 0.0088, 0.6934, 0.0088], ["Se", 0.0105, 0.6944, 0.1414], ["W", 0.1763, 0.1947, 0.0762], ["Se", 0.8432, 0.8606, 0.009], ["Se", 0.8421, 0.8592, 0.1424], ["W", 0.3438, 0.5264, 0.0753], ["Se", 0.0089, 0.1923, 0.0098], ["Se", 0.0088, 0.1935, 0.1423], ["W", 0.5102, 0.8601, 0.0752], ["Se", 0.1763, 0.5256, 0.0088], ["Se", 0.1771, 0.5267, 0.1411], ["W", 0.5097, 0.3591, 0.0767], ["Se", 0.176, 0.0267, 0.0107], ["Se", 0.1743, 0.0263, 0.1413], ["W", 0.6775, 0.6935, 0.0753], ["Se", 0.3437, 0.359, 0.0096], ["Se", 0.3435, 0.361, 0.1427], ["W", 0.8424, 0.026, 0.0761], ["Se", 0.5105, 0.6934, 0.0088], ["Se", 0.5116, 0.6937, 0.1409], ["W", 0.6757, 0.1926, 0.0766], ["Se", 0.3433, 0.8612, 0.0091], ["Se", 0.343, 0.8572, 0.1414], ["W", 0.8432, 0.5272, 0.0757], ["Se", 0.5099, 0.1927, 0.0103], ["Se", 0.5097, 0.1924, 0.1439], ["W", 0.0078, 0.8591, 0.0756], ["Se", 0.6756, 0.5252, 0.0095], ["Se", 0.6772, 0.5274, 0.142], ["W", 0.0097, 0.3597, 0.0756], ["Se", 0.6769, 0.0279, 0.0096], ["Se", 0.6755, 0.0252, 0.1425], ["O", 0.6916, 0.9399, 0.5557], ["Hf", 0.5114, 0.7036, 0.2916], ["Hf", 0.5918, 0.3852, 0.5809], ["O", 0.3586, 0.1646, 0.3326], ["O", 0.3546, 0.6524, 0.2506], ["Si", 0.874, 0.1462, 0.4051], ["O", 0.5353, 0.1671, 0.7782], ["O", 0.6227, 0.3797, 0.7161], ["O", 0.8762, 0.0524, 0.4518], ["O", 0.7149, 0.767, 0.4955], ["Si", 0.7333, 0.6403, 0.4795], ["O", 0.5733, 0.761, 0.8071], ["O", 0.3941, 0.8898, 0.391], ["O", 0.5641, 0.7901, 0.6362], ["O", 0.2678, 0.1941, 0.7244], ["O", 0.0845, 0.3654, 0.2839], ["O", 0.198, 0.4051, 0.5334], ["O", 0.7738, 0.2122, 0.6871], ["Si", 0.6976, 0.7398, 0.7866], ["O", 0.9275, 0.4131, 0.3419], ["O", 0.9533, 0.1284, 0.5736], ["O", 0.706, 0.7628, 0.7211], ["Si", 0.677, 0.4496, 0.3903], ["O", 0.5332, 0.357, 0.2556], ["Si", 0.5871, 0.4935, 0.2888], ["O", 0.0763, 0.7681, 0.5626], ["Hf", 0.107, 0.3021, 0.5972], ["O", 0.3323, 0.0783, 0.4309], ["O", 0.7349, 0.0758, 0.3707], ["Hf", 0.4466, 0.0417, 0.5653], ["O", 0.6355, 0.5572, 0.424], ["Si", 0.9547, 0.4881, 0.7864], ["Hf", 0.2651, 0.6888, 0.3947], ["O", 0.1111, 0.3296, 0.678], ["O", 0.2229, 0.3719, 0.7798], ["O", 0.818, 0.2365, 0.8898], ["Hf", 0.2619, 0.5053, 0.7203], ["O", 0.172, 0.1457, 0.8221], ["O", 0.4309, 0.5077, 0.7105], ["O", 0.2723, 0.9918, 0.8105], ["O", 0.6225, 0.8985, 0.2928], ["Si", 0.1045, 0.9231, 0.5706], ["O", 0.4448, 0.9115, 0.8111], ["O", 0.6901, 0.3828, 0.87], ["O", 0.2802, 0.6185, 0.6509], ["O", 0.0607, 0.5523, 0.4279], ["Hf", 0.4327, 0.5141, 0.4055], ["O", 0.8871, 0.6908, 0.4662], ["O", 0.3888, 0.994, 0.7142], ["Hf", 0.0343, 0.6598, 0.4906], ["O", 0.6557, 0.5296, 0.5245], ["O", 0.0866, 0.1343, 0.2755], ["Hf", 0.1581, 0.6609, 0.6095], ["O", 0.3231, 0.1217, 0.9028], ["Hf", 0.9406, 0.2319, 0.7248], ["O", 0.2999, 0.5593, 0.447], ["O", 0.6569, 0.578, 0.7855], ["Hf", 0.6105, 0.3794, 0.7995], ["O", 0.9679, 0.4922, 0.8511], ["O", 0.4374, 0.6295, 0.5337], ["O", 0.8038, 0.9981, 0.8951], ["O", 0.611, 0.1264, 0.2906], ["O", 0.3283, 0.8477, 0.6082], ["Si", 0.8708, 0.3904, 0.5768], ["O", 0.565, 0.0406, 0.6308], ["Si", 0.9724, 0.7055, 0.7105], ["O", 0.4246, 0.9597, 0.4955], ["O", 0.4293, 0.6715, 0.3666], ["O", 0.0743, 0.963, 0.6301], ["Si", 0.0051, 0.2046, 0.2991], ["Si", 0.3444, 0.9442, 0.4408], ["O", 0.3675, 0.712, 0.7433], ["O", 0.3162, 0.0037, 0.242], ["O", 0.9286, 0.122, 0.7824], ["Hf", 0.4651, 0.1621, 0.2716], ["Hf", 0.2669, 0.1288, 0.6528], ["Si", 0.3877, 0.2106, 0.3938], ["O", 0.4711, 0.2113, 0.6388], ["O", 0.9097, 0.4847, 0.5247], ["O", 0.6263, 0.6327, 0.2593], ["Hf", 0.8814, 0.8763, 0.6729], ["O", 0.0328, 0.9538, 0.5229], ["Si", 0.5011, 0.8311, 0.7761], ["Si", 0.0512, 0.4842, 0.2987], ["O", 0.7042, 0.5042, 0.3304], ["Si", 0.4035, 0.0114, 0.7802], ["O", 0.8037, 0.4564, 0.419], ["O", 0.5315, 0.2276, 0.5366], ["Si", 0.9231, 0.423, 0.4054], ["O", 0.0794, 0.6931, 0.6729], ["O", 0.4217, 0.3224, 0.8088], ["O", 0.8138, 0.8225, 0.5984], ["O", 0.3391, 0.3168, 0.413], ["O", 0.5535, 0.2998, 0.3977], ["O", 0.1715, 0.6131, 0.3292], ["Si", 0.211, 0.0458, 0.857], ["Si", 0.7019, 0.0586, 0.3068], ["Hf", 0.9451, 0.0223, 0.8474], ["O", 0.2005, 0.6357, 0.528], ["O", 0.0389, 0.234, 0.8819], ["Hf", 0.6211, 0.5552, 0.6972], ["O", 0.4719, 0.4926, 0.3304], ["Hf", 0.7582, 0.0732, 0.6156], ["O", 0.0087, 0.5424, 0.2489], ["O", 0.1952, 0.8046, 0.4464], ["O", 0.9501, 0.6166, 0.7637], ["Si", 0.2837, 0.558, 0.5131], ["O", 0.8791, 0.0548, 0.6736], ["O", 0.8306, 0.6549, 0.6778], ["Hf", 0.8665, 0.9684, 0.52], ["Hf", 0.5853, 0.1812, 0.6966], ["O", 0.0181, 0.4408, 0.6058], ["Hf", 0.4355, 0.83, 0.6692], ["O", 0.8929, 0.2841, 0.4328], ["O", 0.7993, 0.3503, 0.7893], ["O", 0.5768, 0.5423, 0.6193], ["O", 0.0645, 0.9518, 0.8808], ["O", 0.0437, 0.4439, 0.751], ["O", 0.2676, 0.0309, 0.5735], ["O", 0.5829, 0.9337, 0.7276], ["O", 0.9992, 0.1895, 0.3639], ["O", 0.0097, 0.8593, 0.7233], ["Si", 0.2746, 0.2648, 0.7816], ["O", 0.8499, 0.1329, 0.2774], ["Hf", 0.6117, 0.717, 0.5753], ["O", 0.2517, 0.2588, 0.6114], ["O", 0.8347, 0.8388, 0.8142], ["Si", 0.8153, 0.3547, 0.8611], ["O", 0.761, 0.415, 0.6098], ["O", 0.7956, 0.2289, 0.5703], ["H", 0.2321, 0.9788, 0.2243], ["H", 0.9518, 0.4805, 0.2216], ["H", 0.157, 0.1359, 0.2973], ["H", 0.3139, 0.6898, 0.2278], ["H", 0.9596, 0.2495, 0.888], ["H", 0.7834, 0.0718, 0.8987], ["H", 0.1027, 0.3051, 0.859], ["H", 0.415, 0.1878, 0.8946]]}, "definitions": "The barrier for holes is the channel's valence edge less the insulator's, and that for electrons is the insulator's conduction edge less the channel's. By our own rule, the glass's valence edge passes over one filled level for every 20 anions, which in oxides usually puts it 0.2 to 0.7 eV under the highest, and with nitrogen can put it further. Its conduction edge passes over up to as many empty levels that are spread over fewer than ten atoms.", "run_times": ["r²SCAN and HSE06 on the channel in our DFT code, 2 runs (3 to 12 atoms): 24 to 45 s each on 16 vCPUs (AMD EPYC, Intel Xeon).", "melt, quench and vibrations of the glass with PET-MAD, 6 runs (108 atoms): 848 to 2,033 s each on 4 vCPUs (AMD EPYC, Intel Xeon).", "r²SCAN relaxation of the glass in our DFT code, 6 runs (108 atoms): 125 to 521 s each on 16 vCPUs (AMD EPYC, Intel Xeon).", "levels of the glass in our DFT code, once with HSE06 and twice with dielectric-dependent PBE0, 6 runs (108 atoms): 339 to 556 s each on 16 vCPUs (AMD EPYC).", "melt and quench of the film with PET-MAD, 16 runs (138 atoms): 853 to 2,186 s each on 4 vCPUs (AMD EPYC, Intel Xeon).", "relaxation of the sheet on the film with PET-MAD and D3, 16 runs (174 atoms): 344 to 822 s each on 4 vCPUs (AMD EPYC).", "r²SCAN+rVV10 relaxation of the stack in our DFT code, 16 runs (174 atoms): 112 to 174 s each on 16 vCPUs (AMD EPYC)."]}